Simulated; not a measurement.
{"formula": "VSe2", "space_group": "P6_3/mmc", "property": "plasma frequency and Fermi velocity", "method": {"name": "r²SCAN+rVV10", "program": "The DFT code and BoltzTraP2 26.3.1", "known_error": "In our tests on 28 metals, its plasma frequencies missed the measured ones by 13% in the median and were mostly too high, most of all in the magnets Fe and FeSn, at 1.7 and 2.6 times the measured."}, "notes": ["BoltzTraP2 interpolated the bands from 560 irreducible k-points. The sums over the Fermi surface are at 300 K, without spin–orbit coupling. The plasma frequency is Drude's, unscreened. All electrons are taken to have one mean free path λ, which isn't calculated. Correlations that make electrons heavier are left out.", "These are the figures of the magnetic order that is given, and can change much with that order.", "The remaining notes are on the crystal's structure and ground state.", "Without a U, r²SCAN+rVV10 can turn an insulating sulfide or selenide with moments into a metal, as r²SCAN did GaV₄S₈ in our tests, though most such metals had no gap in HSE06 either.", "r²SCAN+rVV10 can give a metal moments that are too large, or that the real one lacks, and can choose the wrong order."], "caution": "Some of these results are doubtful; see the notes after them.", "structure": {"cell": {"a": 3.37, "c": 25.029}, "sites": [["V", "2a", 0, 0, 0], ["V", "2b", 0, 0, 0.25], ["Se", "4f", "1/3", "2/3", 0.0618], ["Se", "4f", "1/3", "2/3", 0.6873]], "relaxed_in": "r²SCAN+rVV10", "starting_structure": "a calculated one from the Alexandria database"}, "values": {"plasma_frequency_eV": 1.24, "rms_fermi_velocity_1e5_m_per_s": 2.33, "resistivity_times_mean_free_path_1e-16_ohm_m2": 107, "lowest_plasma_frequency_eV": 0.05, "highest_plasma_frequency_eV": 1.52, "resistivity_times_mean_free_path_along_best_axis_1e-16_ohm_m2": 71.6, "resistivity_times_mean_free_path_along_worst_axis_1e-16_ohm_m2": null, "spin_polarisation_of_current_percent": 76}, "ground_state": {"method": "r²SCAN+rVV10", "program": "dft", "energy_above_hull_meV_per_atom": 10, "magnetic_order": "ferrimagnetic", "kind_of_order_is_decided_in_this_method": false}, "notes_on_the_results": {"notes": ["The plasma frequency is 1.52 eV in the ab plane and 0.05 along c, with a root mean square of 1.24.", "The resistivity times λ is 71.6 × 10⁻¹⁶ Ω m² in the ab plane and 19000 along c, with a harmonic mean of 107. A product of over 999 isn't given as a value, since it is only rough, and the k-mesh's noise can make it far too low.", "The mean plasma frequency is 0.43 eV for the spin of the positive moments and 1.16 eV for the spin of the negative moments, which add in squares. In these sums the two spins have 0.14 and 0.08 states per eV and atom, with root-mean-square velocities of 1.01 and 3.69 × 10⁵ m/s. With one relaxation time, the current's spin polarisation is 76%, in favour of the spin of the negative moments.", "A plasma frequency under 0.2 eV may be mostly the k-mesh's noise.", "In this method it has few carriers, whose number rests on a slight overlap of the bands, so these figures are only rough.", "The remaining notes are on the crystal's structure and ground state.", "The magnetic order is undecided, since the lowest states are too close to rank with confidence."]}, "run_times": {"this_property": ["r²SCAN+rVV10 single point with band energies, 7 runs (12 atoms, 450 k-points, spin-polarised): from 21 s (bands at 48 k-points) to 46 s (bands at 560 k-points) on 16 vCPUs (AMD EPYC), summing to 4.1 min.", "BoltzTraP2, band interpolation and Boltzmann transport, 4 runs (12 atoms, 19 bands): from 6 s (48 irreducible k-points) to 9 s (560 irreducible k-points) on 4 vCPUs (AMD EPYC), summing to 30 s.", "Together these used 68 vCPU-minutes."]}}